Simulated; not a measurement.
{"formula": "Ba3Ca2Si2N6", "space_group": "C2/c", "property": "band gap under pressure", "method": {"name": "r²SCAN, from cells of slightly less and more volume with the shape and atoms relaxed, at 0 K", "program": "dft", "known_error": "In our tests of r²SCAN on nine mostly stiff crystals without moments, the gap's dE/d ln V was on average 1.0 eV from the measured one and its dE/dP 7 meV per GPa, though a soft crystal's error per GPa can be many times that."}, "notes": ["The remaining notes are on the crystal's structure and ground state.", "The gap in r²SCAN is typically 20 to 30% too narrow, by our tests."], "structure": {"cell": {"a": 10.059, "b": 6.834, "c": 13.287, "beta": 101.49}, "sites": [["Ba", "4e", 0, 0.0964, 0.25], ["Ba", "8f", 0.0599, 0.2373, 0.9923], ["Ca", "8f", 0.152, 0.4405, 0.7173], ["Si", "8f", 0.2209, 0.3511, 0.4205], ["N", "8f", 0.0637, 0.4535, 0.3707], ["N", "8f", 0.1671, 0.1037, 0.6614], ["N", "8f", 0.2125, 0.0908, 0.4462]], "relaxed_in": "r²SCAN", "starting_structure": "a calculated one from the Materials Project"}, "values": {"gap_slope_with_pressure_meV_per_GPa": 34.0, "gap_slope_with_log_volume_eV": -2.81, "least_direct_gap_slope_with_log_volume_eV": -3.07, "hydrostatic_bulk_modulus_GPa": 82.6}, "ground_state": {"method": "r²SCAN", "program": "dft", "energy_above_hull_meV_per_atom": 0, "band_gap_eV": 1.98, "magnetic_order": "none"}, "notes_on_the_results": {"notes": ["With 2% less and more volume (steps of 0.02 in ln V), and the shape and atoms relaxed, the pressure changes by +1.74 and −1.56 GPa, which is a bulk modulus of 82.6 GPa. Each 1% of volume changes a by 0.22%, b by 0.44% and c by 0.33%, and the angles too.", "The r²SCAN gap changes by +57 meV when squeezed and by −55 meV when stretched, so dE/d ln V is −2.81 eV and dE/dP is 34.0 meV per GPa.", "The least direct gap changes by +61 meV when squeezed and by −62 meV when stretched, so its dE/d ln V is −3.07 eV and its dE/dP is 37.2 meV per GPa."]}, "run_times": {"this_property": ["r²SCAN relaxation in a fixed cell, 7 runs (26 atoms, 100 k-points): from 43 s (3 steps) to 94 s (7 steps) on 16 vCPUs (Intel Xeon), summing to 8.5 min.", "r²SCAN single point with band energies, 3 runs (26 atoms, 24 k-points, bands at 44 k-points): 11 to 25 s each on 16 vCPUs (Intel Xeon), summing to 49 s.", "Together these used 2.5 vCPU-hours."]}}